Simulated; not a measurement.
{"formula": "Ti5VCo4", "space_group": "P4/mmm", "property": "magnetic moments under pressure", "method": {"name": "r²SCAN, from cells of slightly less and more volume with the shape and atoms relaxed, at 0 K", "program": "dft", "known_error": "In our tests of r²SCAN on three strongly magnetic metals, the net moment's fall with pressure was within 12% of the measured one in two of them, but three times too small in YFe₂, and in 29 crystals whose d ln m/d ln V was 1 or more, another meta-GGA found no magnetic order in half, and typically differed by a factor of two in the rest."}, "notes": ["The remaining notes are on the crystal's structure and ground state.", "r²SCAN puts the magnetic metals Cr, Fe and Co too low in energy beside many of their compounds, so one that has been made can seem unstable, most of all where that element is among its competing phases.", "r²SCAN can give a metal moments that are too large, or that the real one lacks, and can choose the wrong order."], "values": {"log_moment_slope_with_log_volume": 2.78, "hydrostatic_bulk_modulus_GPa": 144}, "structure": {"cell": {"a": 3.003, "c": 15.202}, "sites": [["Ti", "1a", 0, 0, 0], ["Ti", "2g", 0, 0, 0.1959], ["Ti", "2g", 0, 0, 0.3925], ["V", "1d", 0.5, 0.5, 0.5], ["Co", "2h", 0.5, 0.5, 0.098], ["Co", "2h", 0.5, 0.5, 0.291]], "relaxed_in": "r²SCAN", "starting_structure": "a calculated one from the Alexandria database"}, "ground_state": {"method": "r²SCAN", "program": "dft", "energy_above_hull_meV_per_atom": 18, "magnetic_order": "ferrimagnetic"}, "notes_on_the_results": {"notes": ["With 2% less and more volume (steps of 0.02 in ln V), and the shape and atoms relaxed, in the same magnetic order, the pressure changes by +2.92 and −2.82 GPa, which is a bulk modulus of 144 GPa. Each 1% of volume changes a by 0.35% and c by 0.29%.", "The integral of the spin density's size, which is 0.96 μB per atom, changes by −6.52% when squeezed and by +4.59% when stretched, so d ln m/d ln V is 2.78. The net moment changes by +0.263 and −0.097 μB per formula unit."]}, "run_times": {"this_property": ["r²SCAN relaxation in a fixed cell, 7 runs (10 atoms, 676 k-points, spin-polarised): from 23 s (1 step) to 34 s (3 steps) on 16 vCPUs (AMD EPYC), summing to 3.4 min."]}}